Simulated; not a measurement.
{"formula": "Na6SrCl8", "space_group": "Fm-3m", "property": "relaxed structure and formation energy", "method": {"name": "r²SCAN+rVV10", "program": "dft"}, "notes": ["A learned potential took the relaxation's first steps, and DFT finished it. No distortion of lower symmetry was looked for, except any that an order of spins or orbitals brings, so the crystal may be unstable against one.", "The hull is built from a list of measured and predicted phases of these elements, in the same method. Most of those were relaxed by a learned potential and then loosely by DFT, which in a few left the potential's cell as it was.", "A label such as Cl1 counts that element's sites, in the structure's order.", "The formation energy is relative to bcc Na, fcc Sr (ferromagnetic in r²SCAN+rVV10, unlike the real metal; the moments lower that metal by about 8 meV per Sr atom) and Cl₂ molecules.", "Our list of phases has no other structure of this formula, so none was compared.", "The gap of a halide in r²SCAN+rVV10 is typically 25 to 35% too narrow, by our tests."], "values": {"formation_energy_eV_per_atom": -2.26, "energy_above_hull_meV_per_atom": 44, "cohesive_energy_eV_per_atom": 3.54, "band_gap_eV": 5.91, "gap_is_direct": true, "least_direct_gap_eV": 5.91, "density_g_per_cm3": 2.36, "volume_Å3_per_atom": 23.87, "magnetic_order": "none", "dimensions_of_bonding": 3, "is_polar": false, "nearest_neighbours_Å": {"Na–Cl": 2.82, "Sr–Cl": 2.83}, "neighbours": {"Na": "6 Cl at 2.82 Å [NaCl₆ octahedron]", "Sr": "6 Cl at 2.83 Å [SrCl₆ octahedron]", "Cl1": "6 Na at 2.82 Å", "Cl2": "4 Na at 2.82 Å and 1 Sr at 2.83 Å"}, "shortest_distances_of_other_pairs_Å": {"Na–Na": 3.99, "Na–Sr": 3.99}, "lowest_mixture_of_other_formulas": [{"formula": "NaCl", "space_group": "Fm-3m", "share_of_atoms": 0.8, "formation_energy_eV_per_atom": -2.147, "structure_is_from": "the Materials Project"}, {"formula": "SrCl2", "space_group": "Pnma", "share_of_atoms": 0.2, "formation_energy_eV_per_atom": -2.932, "structure_is_by_analogy": true}], "energy_above_that_mixture_meV_per_atom": 44}, "structure": {"cell": {"a": 11.272}, "sites": [["Na", "24d", 0, 0.25, 0.25], ["Sr", "4a", 0, 0, 0], ["Cl", "8c", 0.25, 0.25, 0.25], ["Cl", "24e", 0.2511, 0, 0]], "relaxed_in": "r²SCAN+rVV10", "before_relaxation": {"source": "a calculated one from the Alexandria database", "space_group": "Fm-3m", "cell": {"a": 11.536}, "sites": [["Na", "24d", 0, 0.25, 0.25], ["Sr", "4a", 0, 0, 0], ["Cl", "8c", 0.25, 0.25, 0.25], ["Cl", "24e", 0.2473, 0, 0]]}}, "notes_on_the_results": {"notes": ["Through its 6 Cl, Na shares edges with 8 Na and 2 Sr, and corners with 6 Na (Na–Cl–Na 179 to 180°). Through its 6 Cl, Sr shares edges with 12 Na.", "The SrCl₂ in the mixture lies 9 meV per atom below a measured form, which is in space group Fm-3m (COD 1541509).", "The relaxed crystal is itself among the listed phases, one from Alexandria.", "No moments survive from a start with parallel spins.", "The band gap is direct, at Γ."], "on_the_method": {"known_error": "On compounds with a large volume per atom in our tests, it missed measured formation enthalpies by 0.06 eV per atom and volumes by 1.7% on average. Its competing phases and elements may have used any of our builds. Put on one zero, their energies agreed within 0.13 meV per atom in nine of ten, but about one magnetic run in fifty ended in another state."}}, "run_times": {"relaxation_and_ground_state": ["The learned potential PET-MAD, first guess at the structure, which DFT may not use (15 atoms): 9 s on 4 vCPUs (AMD EPYC).", "r²SCAN+rVV10 single point, 2 runs (15 atoms): 9 s (3×3×3 k-mesh, spin-polarised) and 9 s (5×5×5 k-mesh) on 4 vCPUs (Intel Xeon).", "r²SCAN+rVV10 relaxation (15 atoms, 3×3×3 k-mesh, 5 steps): 14 s on 4 vCPUs (Intel Xeon).", "r²SCAN+rVV10 single point with band energies, 2 runs (15 atoms, 3×3×3 k-mesh): 4 s (bands at 2 k-points) and 18 s (bands at 20 k-points) on 4 vCPUs (Intel Xeon).", "Together these used 4.2 vCPU-minutes."]}}